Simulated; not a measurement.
{"formula": "K3Mg2NpS6", "space_group": "C2/m", "property": "altermagnetism and spin splitting", "method": {"name": "r²SCAN", "program": "dft", "known_error": "Its classing of a given order agreed with a second analysis for all 137 antiferromagnets in our tests, so it is as sure as the calculated order and structure."}, "notes": ["These values belong to the calculated collinear order, which may well not be the real one, and another order would have others.", "The values leave out spin–orbit coupling.", "The remaining notes are on the crystal's structure and ground state.", "A partly filled 5f shell has several states in r²SCAN, and a calculation can end in one that is up to 0.1 eV per atom above the lowest, with another gap and another ranking of the magnetic orders.", "The moments on neptunium are the spins alone, without the orbital moment, which opposes the spin and is usually as large or larger. The real moments on neptunium, and their order, may be quite different, or they may vanish.", "r²SCAN puts the filled 5f levels of neptunium too high and the empty ones too low, so the real gap may be much wider than r²SCAN's.", "r²SCAN can choose the wrong magnetic order, or give one to a crystal that really has none."], "caution": "The crystal's structure or ground state is in some doubt; see the notes after the results.", "values": {"is_altermagnet": false, "largest_spin_moment_within_a_sphere_μB": 2.39}, "structure": {"cell": {"a": 6.712, "b": 11.691, "c": 7.617, "beta": 107.14}, "sites": [["K", "2a", 0, 0, 0], ["K", "4g", 0, 0.3305, 0], ["Mg", "4h", 0, 0.1667, 0.5], ["Np", "2d", 0, 0.5, 0.5], ["S", "4i", 0.2361, 0, 0.6958], ["S", "8j", 0.2299, 0.3345, 0.6946]], "relaxed_in": "r²SCAN", "starting_structure": "a calculated one from the Alexandria database"}, "ground_state": {"method": "r²SCAN", "program": "dft", "energy_above_hull_meV_per_atom": 47, "magnetic_order": "antiferromagnetic"}, "notes_on_the_results": {"notes": ["In the calculated order, spins are opposed in all of the Np–Np pairs at 6.71 Å and in half at 6.74 Å. The real crystal's pattern can be another.", "It isn't an altermagnet, since a translation takes one spin's atoms to the other's, which makes the two spins' bands the same at every k-point. None of the orders that were searched is one.", "The remaining notes are on the crystal's structure and ground state.", "In its magnetic order, a distortion strains the crystal by up to 0.5%, which is averaged out in the structure that is given."]}}